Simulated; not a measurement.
{"formula": "Nb12PdGa3", "space_group": "Pmmm", "property": "plasma frequency and Fermi velocity", "method": {"name": "r²SCAN", "program": "The DFT code and BoltzTraP2 26.3.1", "known_error": "In our tests on 28 metals, its plasma frequencies missed the measured ones by 13% in the median and were mostly too high, most of all in the magnets Fe and FeSn, at 1.7 and 2.6 times the measured."}, "notes": ["BoltzTraP2 interpolated the bands from 2347 irreducible k-points. The sums over the Fermi surface are at 300 K, without spin–orbit coupling. The plasma frequency is Drude's, unscreened. All electrons are taken to have one mean free path λ, which isn't calculated. Correlations that make electrons heavier are left out."], "structure": {"cell": {"a": 5.15, "b": 5.167, "c": 10.357}, "sites": [["Nb", "2m", 0, 0.2526, 0], ["Nb", "2n", 0, 0.2472, 0.5], ["Nb", "2s", 0.5, 0, 0.12], ["Nb", "2s", 0.5, 0, 0.3715], ["Nb", "4x", 0.2511, 0.5, 0.2505], ["Pd", "1f", 0.5, 0.5, 0], ["Ga", "1h", 0.5, 0.5, 0.5], ["Ga", "2q", 0, 0, 0.252]], "relaxed_in": "r²SCAN", "starting_structure": "a calculated one from the Alexandria database"}, "values": {"plasma_frequency_eV": 2.89, "rms_fermi_velocity_1e5_m_per_s": 2.03, "resistivity_times_mean_free_path_1e-16_ohm_m2": 13.3, "lowest_plasma_frequency_eV": 2.37, "highest_plasma_frequency_eV": 3.22, "resistivity_times_mean_free_path_along_best_axis_1e-16_ohm_m2": 11.0, "resistivity_times_mean_free_path_along_worst_axis_1e-16_ohm_m2": 18.1}, "ground_state": {"method": "r²SCAN", "program": "dft", "energy_above_hull_meV_per_atom": 39, "magnetic_order": "none"}, "notes_on_the_results": {"notes": ["The plasma frequency is 3.22 eV along b, 3.02 along a and 2.37 along c, with a root mean square of 2.89. On their own k-mesh, these sums have 1.34 states per eV and atom at the Fermi level.", "The resistivity times λ is 11.0 × 10⁻¹⁶ Ω m² along b, 12.6 along a and 18.1 along c, with a harmonic mean of 13.3."]}, "run_times": {"this_property": ["r²SCAN single point with band energies, 11 runs (16 atoms, 180 k-points): from 11 s (bands at 64 k-points) to 72 s (bands at 320 k-points) on 16 vCPUs, summing to 6.5 min.", "BoltzTraP2, band interpolation and Boltzmann transport, 5 runs (16 atoms, 12 bands): from 4 s (64 irreducible k-points) to 29 s (2,347 irreducible k-points) on 4 vCPUs (Intel Xeon), summing to 49 s.", "Together these used 1.8 vCPU-hours."]}}